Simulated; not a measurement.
{"formula": "Mo2O4(P2O7)", "space_group": "Pnma", "property": "band gap", "method": {"name": "HSE06, without phonons or spin–orbit coupling, but for the values that name the coupling", "program": "dft"}, "notes": ["HSE06's band edges were sought on its k-mesh, at points where the ground state's bands lie at or near their edges, and where its own levels pointed to a narrower gap. So a place that symmetry doesn't fix is usually taken from those bands, and is only rough.", "Coordinates of k are in the reciprocal axes of the conventional cell.", "The remaining notes are on the crystal's structure and ground state.", "A real form can lie above another if it is made at high pressure or temperature. DFT can also misrank two forms, as r²SCAN puts rutile above anatase, and hcp Co above bcc."], "values": {"band_gap_eV": 4.22, "gap_type": "indirect", "valence_top_at": "Γ", "conduction_bottom_at": "zone-boundary point k = (0, 0.5, 0.5)", "least_direct_gap_eV": 4.31, "least_direct_gap_at": "near k = (0, 0.47, 0)", "band_gap_with_spin_orbit_eV": 4.22}, "structure": {"cell": {"a": 12.681, "b": 6.315, "c": 10.621}, "sites": [["Mo", "4c", -0.0005, 0.25, 0.2231], ["Mo", "4c", 0.2498, 0.25, 0.4778], ["P", "4c", 0.0306, 0.25, 0.6883], ["P", "4c", 0.3436, 0.25, 0.9861], ["O", "4c", 0.046, 0.25, 0.0758], ["O", "4c", 0.107, 0.25, 0.5806], ["O", "4c", 0.112, 0.25, 0.3145], ["O", "4c", 0.3299, 0.25, 0.6019], ["O", "4c", 0.3363, 0.25, 0.3516], ["O", "4c", 0.4101, 0.25, 0.1006], ["O", "4c", 0.414, 0.25, 0.8633], ["O", "8d", 0.037, 0.0547, 0.7719], ["O", "8d", 0.2265, 0.5558, 0.4703]], "relaxed_in": "r²SCAN", "starting_structure": "a measured one from the Crystallography Open Database"}, "ground_state": {"method": "r²SCAN", "program": "dft", "energy_above_hull_meV_per_atom": 17, "band_gap_eV": 3.1, "magnetic_order": "none"}, "notes_on_the_results": {"notes": ["Spin–orbit coupling doesn't change the gap in r²SCAN on this structure, and so is taken not to change HSE06's.", "The remaining notes are on the crystal's structure and ground state.", "The crystal lies 17 meV per atom above another structure of this formula, one built by analogy with a form of W₂P₂O₁₁, in space group Pnma too but with its atoms arranged differently."], "on_the_method": {"known_error": "In our tests on 35 oxides of early transition metals to which it gave over 4 eV, HSE06's gap was always wider than the measured one, mostly an edge of absorption, by 1.0 eV on average."}}, "run_times": {"this_property": ["HSE06 single point with band energies (60 atoms, 12 k-points, bands at 7 k-points): 73 s on 32 vCPUs (AMD EPYC).", "r²SCAN+SOC single point with band energies (60 atoms, 12 k-points, with a search for the band edges over many further k-points): 54 s on 16 vCPUs (AMD EPYC).", "Together these used 53 vCPU-minutes.", "Of these, the runs added for a study of the band edges with spin–orbit coupling (methods run: r²SCAN+SOC) used 14 vCPU-minutes.", "A calculation may also rest on runs that weren't added for it."]}}